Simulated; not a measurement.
{"formula": "Na6ZnS4", "space_group": "P6_3mc", "property": "lattice thermal conductivity", "of": {"temperature_K": 600}, "method": {"name": "the phonons' Boltzmann equation with three-phonon, four-phonon and isotope scattering, and wave-like tunnelling between branches, on forces from r²SCAN", "program": "The DFT code, phono3py 4.13 and FourPhonon 1.3, with our own scripts for the force constants", "known_error": "In our tests near 300 K, some in PBEsol, crystals that were too anharmonic for this method or had imaginary modes came out at 0.3 to 4 times the measured value."}, "notes": ["The crystal is taken as perfectly ordered, and any mixing of its elements on one kind of site, as in a solid solution, would usually lower the conductivity, and greatly if their masses differ widely.", "An element's sites are numbered in the order in which the structure lists them.", "Wavevectors q are in the reciprocal axes of the conventional cell.", "The remaining notes are on the crystal's structure and ground state.", "The gap in r²SCAN is typically 20 to 30% too narrow, by our tests."], "caution": "Some of these results are doubtful; see the notes after them.", "values": {"conductivity_W_per_m_K": null}, "structure": {"cell": {"a": 8.889, "c": 6.867}, "sites": [["Na", "6c", 0.1475, 0.8525, 0], ["Na", "6c", 0.4699, 0.5301, 0.327], ["Zn", "2b", "1/3", "2/3", 0.7101], ["S", "2b", "1/3", "2/3", 0.0549], ["S", "6c", 0.188, 0.812, 0.6033]], "relaxed_in": "r²SCAN", "starting_structure": "a calculated one from the Materials Project"}, "ground_state": {"method": "r²SCAN", "program": "dft", "energy_above_hull_meV_per_atom": 0, "magnetic_order": "none"}, "notes_on_the_results": {"notes": ["The conductivity isn't settled, since in displacements as large as thermal motion's at 600 K the cubic forces are 38.1% of the harmonic ones, and we trust force constants of the lattice at rest only up to 30%. The fitted force constants give no imaginary phonon.", "Its phonons' widths are on average 8.6% of their frequencies, where we trust this perturbation theory only up to 8%. Without four-phonon scattering, whose calculated rates are unsure once they are so high, the mean width would be 5.4%. The solution itself came to 0.98 W/(m K), as a mean over directions. That and the figures below may be far off, and count as no values. In our tests, crystals that were too anharmonic mostly came out at 0.4 to 0.9 times their measured conductivities, but CuI at 4 times. The force constants were fitted to the forces in 64 randomly displaced supercells, with Born charges found by perturbation theory with r²SCAN.", "By direction, the solution came to 0.96 W/(m K) in the plane of a and b, and 1.00 along c.", "The heat capacity is 1.91 MJ/(m³ K). In displacements as large as classical thermal motion's, the cubic forces are 38% of the harmonic ones. The strongest bonds set that figure, which says little of a loosely held atom. Over all the modes, most of which carry little heat, the phonons' widths are on average 8.6% of their frequencies, and would be 5.4% without four-phonon scattering. Four-phonon collisions make 19% of the scattering of those that carry the heat.", "Half of the heat is carried by phonons below 43 cm⁻¹, and nine tenths below 132, in a spectrum that reaches 327. Half is carried by free paths of over 8.1 nm, in modes that hold 0.57% of the heat capacity. Half is carried by phonons that are faster than 2.4 km/s, and half by those that live longer than 2.8 ps. These medians follow whichever modes still carry the heat, so more scattering can raise them.", "By frequency, in steps of 20 cm⁻¹ from zero, the shares of the heat are 12, 31, 27, 10, 6, 2, 2, 2, 2 and 2%, with 4% above 200. By branch, counted from the lowest at each wavevector, the first 6 carry 20, 27, 27, 3, 3 and 2%, and the other 60 together 18%.", "These are the 8 modes with the largest shares of the heat on this mesh of 343 wavevectors, each with its number of equivalent wavevectors, its frequency, speed and lifetime, and their joint share: branch 3 at q = (1/7, 0, 0), ×6, 31 cm⁻¹, 4.9 km/s, 6.1 ps, 7.1%; branch 3 at q = (1/7, 0, 1/7), ×12, 44 cm⁻¹, 4.4 km/s, 3.7 ps, 6.8%; branch 2 at q = (1/7, 0, 1/7), ×12, 26 cm⁻¹, 2.7 km/s, 8.3 ps, 5.8%; branch 2 at q = (1/7, 0, 0), ×6, 16 cm⁻¹, 2.6 km/s, 16 ps, 5.2%; branch 3 at q = (0, 0, 1/7), ×2, 33 cm⁻¹, 4.6 km/s, 8.3 ps, 3.8%; branch 1 at q = (1/7, 0, 1/7), ×12, 24 cm⁻¹, 2.5 km/s, 6.0 ps, 3.5%; branch 1 at q = (1/7, 0, 0), ×6, 15 cm⁻¹, 2.4 km/s, 10 ps, 3.0%; branch 3 at q = (1/7, 1/7, 1/7), ×12, 59 cm⁻¹, 3.8 km/s, 2.1 ps, 2.3%. The modes nearest Γ also stand for the longer waves that the mesh misses, so their shares, and those of the lowest frequencies, depend on the mesh. The four-phonon rates are sampled at random, so the lifetime and share of a mode that is scattered mostly that way can be far off.", "It would be 14% higher without four-phonon scattering, the same with one isotope of each element, and the same by relaxation times, which treat every collision as resisting the flow. Tunnelling between modes gives 46% of it, or 0.45 W/(m K), which is left out of the shares of the heat above. Our own correction for the longest sound waves, which phono3py's mesh samples poorly, gives 9% of the conductivity. In grains of 100 nm, whose walls scatter every phonon, it is 0.91 W/(m K), or 93% as much. That includes 0.45 W/(m K) of tunnelling, which was calculated again with the walls' scattering added to the modes' widths. Of the heat in those grains, tunnelling aside, half is carried below 45 cm⁻¹ and nine tenths below 146, and the lowest three branches carry 72%. Tunnelling isn't calculated again for the mean values without four-phonon scattering and with one isotope of each element, but is held at 0.45 W/(m K).", "By the fitted force constants, the lowest optical mode at Γ is 81 cm⁻¹, moving the atoms mostly perpendicular to c, with 52% of its kinetic energy on Na (28% on Na1 and 24% on Na2) and 42% on S (29% on S1 and 12% on S2); and the lowest mode of the waves that double the cell, at M, is 44 cm⁻¹, moving the atoms mostly perpendicular to c, with 36% of its kinetic energy on Na (21% on Na2 and 15% on Na1), 36% on S (27% on S2) and 28% on Zn. A mode can be low because its atoms are heavy, so these shares needn't show which atom is held most loosely.", "At 600 K its phonons are strongly damped. Heat then also shifts their frequencies, which is left out, and can change the value by a third or more.", "A separate calculation of its harmonic spectrum, by frozen waves, found no imaginary mode at its own wavevectors."]}, "run_times": {"this_property": ["Drawing of randomly displaced supercells: 3 s on 4 vCPUs (AMD EPYC).", "r²SCAN single point, 68 runs: from 6 s (66 atoms, 4 k-points) to 55 s (110 atoms, 9 k-points) on 16 vCPUs (AMD EPYC), summing to 20 min.", "r²SCAN DFPT permittivity and Born charges with their ground state (22 atoms, 36 k-points, further k-points of its own for the field's response): 28 s on 16 vCPUs (AMD EPYC).", "phono3py and FourPhonon, phonon Boltzmann transport with three-phonon scattering and randomly sampled four-phonon processes, after a fit of force constants to given forces (22 atoms, 343 three-phonon q-points): 3.1 min on 16 vCPUs (Intel Xeon).", "Together these used 6.3 vCPU-hours."]}}